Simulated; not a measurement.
{"material": "amorphous Si₈₇Al₁₃ oxynitride with 61% N", "family": "silicate glasses and oxynitrides", "design": {"base": "Si", "second": "Al", "second_percent": 13, "third": null, "third_percent": 0, "fourth": null, "fourth_percent": 0, "nitrogen": 61}, "nominal_atomic_percent": {"Al": 5.24, "N": 36.43, "O": 23.29, "Si": 35.04}, "method": "One cell of this glass, which learned potentials quenched from the melt and DFT then relaxed. One cell's values scatter about the glass's. Springs kept the hot anions from pairing. So fast a quench leaves more disorder than a real glass has, and the composition may really crystallise or unmix. VASP then calculated the cells in r²SCAN+rVV10 at one k-point, without spin. A cell counts as relaxed if no force is over 0.15 eV/Å. A learned potential proposes how the ions follow a strain or a field, and directions in which it slides are pinned. That can leave one cell's modulus a fifth too high. The moduli are Voigt's averages, an upper bound. Neighbours are counted within 1.32 times the cation's usual distance to its three nearest anions, and their means are over the cations. The mean bond length averages each kind of bond's median. The formation energy is from the elements' crystals and molecules, whose runs had their own cutoff and k-meshes, with no correction. The electrons' responses are plain r²SCAN's. The spectrum is of independent electrons on a finer mesh, with the empty bands raised by HSE06's shift. Tauc's line is fitted where α is 30,000 to 200,000 per cm, and no gap is given where it ends well below the cells' lowest transitions. The index is at 633 nm, from ε∞ in a finite field, with that spectrum's dispersion.", "check_against_measurements": {"summary": "Against measurements on dense films and bulk glasses of oxides and oxynitrides, this method's mean error, and its root-mean-square error in a change, were: density 1% low and 5% (45 cases); Young's modulus 18% low and 21% (29 cases); index 1% high and 3% (34 cases); dielectric constant κ 3% low and 37% (76 cases); Tauc gap 13% low and 23% (31 cases, and 1 with no value). Over amorphous materials of all sorts, they were 1% high and 2% for 50 bond lengths, and 1% high and 13% for 53 coordination numbers. No formation energy or thermal conductivity was compared.", "properties": {"density": {"bar": "met", "least_change_taken_as_resolved": "12%"}, "Young's modulus": {"bar": "missed, with an error in a change of 21% (23% among films), against a bar of 11% and 64% for predicting no change", "least_change_taken_as_resolved": "26%"}, "refractive index": {"bar": "missed, with an error in a change of 4.1% among films, against a bar of 3.5% and 19% for predicting no change", "least_change_taken_as_resolved": "7%"}, "dielectric constant κ": {"bar": "missed, with an error in a change of 37% (45% among films), against a bar of 15% and 90% for predicting no change", "least_change_taken_as_resolved": "45%"}, "Tauc gap": {"bar": "missed, with an error in a change of 23%, against a bar of 9% and 39% for predicting no change", "least_change_taken_as_resolved": "26%"}, "mean bond length": {"bar": "missed, with an error in a change of 2.7% among films, against a bar of 2% and 22% for predicting no change", "least_change_taken_as_resolved": "4%"}, "mean coordination number": {"bar": "missed, with an error in a change of 13% (15% among films), against a bar of 10% and 69% for predicting no change", "least_change_taken_as_resolved": "17%"}}}, "atoms_in_the_cell": {"Al": 6, "N": 38, "O": 24, "Si": 36}, "density_g_per_cm3": 2.966, "youngs_modulus_gpa": 210.292, "mean_coordination": 4.048, "mean_bond_length_angstrom": 1.726, "formation_energy_ev_per_atom": -1.78, "static_dielectric_constant": 7.187, "refractive_index": 1.866, "tauc_gap_ev": 5.207, "bulk_modulus_gpa": 140.826, "shear_modulus_gpa": 84.042, "electronic_dielectric_constant": 3.403, "hse06_gap_between_levels_at_gamma_ev": 4.647, "failures": [], "structure_from_the_learned_potential": {"cubic_cell_side_angstrom": 10.551, "positions_angstrom": {"Al": [[0.321, 3.38, 7.982], [5.921, 0.436, 4.38], [4.588, 1.333, 7.469], [7.029, 1.011, 9.967], [1.594, 9.902, 7.696], [9.66, 4.424, 4.553]], "N": [[8.884, 0.823, 10.135], [10.106, 6.114, 2.081], [10.473, 6.031, 4.782], [1.979, 8.347, 8.632], [9.814, 1.115, 5.316], [5.805, 5.229, 10.07], [8.115, 6.993, 9.219], [5.973, 3.908, 4.485], [3.62, 2.901, 7.992], [0.309, 3.161, 4.051], [9.713, 6.636, 7.28], [7.099, 2.805, 9.74], [8.402, 4.666, 5.775], [3.382, 9.235, 4.777], [1.84, 2.44, 1.824], [9.761, 1.148, 2.479], [8.909, 9.884, 7.567], [7.885, 5.193, 0.695], [3.971, 4.936, 5.912], [3.217, 1.173, 10.427], [1.277, 4.728, 7.083], [1.376, 7.887, 0.896], [6.053, 0.165, 0.799], [1.104, 8.11, 3.56], [5.393, 0.279, 6.141], [0.726, 9.479, 6.061], [7.31, 1.588, 3.821], [3.817, 8.065, 2.338], [6.278, 7.76, 0.791], [2.414, 10.296, 2.326], [6.144, 9.078, 3.92], [9.255, 4.3, 8.624], [4.42, 7.91, 6.978], [0.32, 6.277, 9.864], [6.463, 5.772, 6.766], [4.961, 6.592, 4.412], [1.983, 7.127, 6.207], [3.422, 5.716, 8.344]], "O": [[2.038, 1.148, 4.645], [8.595, 9.845, 4.652], [4.482, 0.978, 3.553], [8.705, 7.68, 3.403], [0.629, 0.193, 0.596], [4.104, 9.178, 10.41], [3.75, 4.264, 2.953], [9.145, 2.014, 7.871], [8.365, 4.174, 3.151], [3.271, 10.437, 7.358], [1.883, 5.195, 1.496], [3.522, 3.899, 0.086], [0.632, 0.473, 8.537], [1.306, 3.016, 9.438], [10.011, 8.789, 9.638], [10.032, 3.572, 1.363], [6.844, 3.057, 7.165], [5.386, 0.741, 8.984], [7.363, 9.398, 9.588], [6.304, 3.31, 1.763], [1.057, 2.304, 6.732], [3.775, 6.642, 0.186], [8.497, 9.578, 1.45], [7.796, 7.707, 5.767]], "Si": [[4.294, 9.558, 6.354], [9.603, 0.624, 8.627], [8.181, 6.248, 6.426], [2.984, 4.412, 7.223], [6.932, 3.169, 3.269], [2.024, 0.866, 1.109], [10.243, 7.06, 3.496], [2.844, 2.62, 9.497], [7.667, 8.462, 4.354], [0.739, 1.971, 5.231], [4.996, 6.424, 6.188], [7.047, 9.328, 0.688], [9.509, 5.935, 8.858], [0.598, 6.098, 6.353], [9.711, 10.111, 6.047], [4.689, 8.149, 3.789], [2.126, 8.596, 2.232], [0.215, 2.594, 2.459], [2.907, 7.284, 7.69], [8.042, 3.167, 8.368], [4.633, 0.164, 10.361], [6.792, 4.224, 6.019], [9.577, 0.252, 0.994], [4.536, 7.915, 0.806], [0.857, 7.953, 9.804], [8.602, 8.638, 8.793], [6.718, 3.975, 0.297], [4.155, 5.38, 9.829], [1.716, 8.448, 5.15], [9.081, 4.823, 1.757], [8.857, 0.914, 3.93], [3.085, 0.276, 3.807], [0.803, 6.246, 0.947], [4.527, 4.861, 4.278], [7.017, 6.451, 10.436], [2.765, 3.894, 1.701]]}}, "structure_relaxed_by_dft": {"cubic_cell_side_angstrom": 10.537, "positions_angstrom": {"Al": [[0.297, 3.37, 7.974], [5.924, 0.441, 4.382], [4.591, 1.33, 7.459], [7.016, 0.989, 9.946], [1.593, 9.888, 7.687], [9.644, 4.421, 4.542]], "N": [[8.879, 0.826, 10.122], [10.093, 6.098, 2.079], [10.458, 6.027, 4.775], [1.982, 8.337, 8.623], [9.819, 1.112, 5.3], [5.794, 5.215, 10.045], [8.092, 6.99, 9.197], [5.965, 3.902, 4.479], [3.616, 2.891, 7.978], [0.317, 3.168, 4.04], [9.691, 6.639, 7.269], [7.086, 2.787, 9.726], [8.394, 4.658, 5.767], [3.386, 9.226, 4.771], [1.841, 2.436, 1.814], [9.76, 1.14, 2.476], [8.894, 9.883, 7.558], [7.869, 5.183, 0.689], [3.959, 4.926, 5.903], [3.205, 1.163, 10.408], [1.26, 4.729, 7.079], [1.372, 7.876, 0.896], [6.04, 0.159, 0.802], [1.101, 8.106, 3.557], [5.399, 0.276, 6.14], [0.721, 9.461, 6.056], [7.308, 1.586, 3.807], [3.807, 8.048, 2.339], [6.264, 7.744, 0.797], [2.419, 10.283, 2.332], [6.133, 9.074, 3.906], [9.228, 4.304, 8.616], [4.424, 7.898, 6.976], [0.317, 6.272, 9.845], [6.454, 5.75, 6.765], [4.952, 6.586, 4.41], [1.985, 7.124, 6.199], [3.402, 5.7, 8.333]], "O": [[2.054, 1.164, 4.645], [8.578, 9.836, 4.649], [4.489, 0.997, 3.56], [8.691, 7.667, 3.396], [0.633, 0.168, 0.599], [4.088, 9.16, 10.399], [3.754, 4.272, 2.939], [9.161, 2.028, 7.864], [8.347, 4.162, 3.145], [3.262, 10.42, 7.342], [1.882, 5.184, 1.493], [3.522, 3.887, 0.083], [0.643, 0.48, 8.526], [1.295, 3.018, 9.427], [9.997, 8.779, 9.618], [10.009, 3.557, 1.349], [6.836, 3.027, 7.148], [5.375, 0.734, 8.974], [7.346, 9.399, 9.578], [6.278, 3.306, 1.755], [1.061, 2.315, 6.727], [3.767, 6.623, 0.186], [8.491, 9.559, 1.449], [7.767, 7.694, 5.753]], "Si": [[4.3, 9.543, 6.351], [9.599, 0.629, 8.621], [8.16, 6.239, 6.421], [2.966, 4.397, 7.206], [6.911, 3.16, 3.259], [2.02, 0.858, 1.111], [10.231, 7.052, 3.487], [2.828, 2.605, 9.474], [7.651, 8.454, 4.339], [0.752, 1.984, 5.223], [4.992, 6.411, 6.188], [7.032, 9.309, 0.699], [9.489, 5.933, 8.844], [0.593, 6.098, 6.346], [9.698, 10.106, 6.038], [4.683, 8.139, 3.782], [2.122, 8.585, 2.231], [0.22, 2.591, 2.45], [2.905, 7.272, 7.683], [8.026, 3.163, 8.358], [4.623, 0.159, 10.356], [6.785, 4.208, 6.011], [9.567, 0.247, 0.992], [4.525, 7.896, 0.809], [0.856, 7.947, 9.791], [8.582, 8.632, 8.78], [6.703, 3.961, 0.289], [4.144, 5.365, 9.811], [1.718, 8.44, 5.142], [9.066, 4.812, 1.75], [8.853, 0.921, 3.924], [3.094, 0.282, 3.807], [0.802, 6.235, 0.942], [4.523, 4.859, 4.276], [7.001, 6.438, 10.418], [2.767, 3.886, 1.694]]}}, "run_times": ["melt and quench on the learned potential PET-MAD-S 1.6 (with VASP's single points, to correct its pressure), 6 runs (102 to 104 atoms): 5,187 to 6,943 s each on 4 vCPUs (AMD EPYC).", "r²SCAN+rVV10 relaxation in VASP, 6 runs (102 to 104 atoms): 183 to 395 s each on 16 vCPUs (AMD EPYC, Intel Xeon).", "r²SCAN response to a field in VASP, 4 runs (102 to 104 atoms): 465 to 805 s each on 16 vCPUs (AMD EPYC, Intel Xeon).", "r²SCAN+rVV10 force constants in VASP, 4 runs (102 to 104 atoms): 403 to 476 s each on 16 vCPUs (AMD EPYC, Intel Xeon).", "r²SCAN+rVV10 elastic constants in VASP, 6 runs (102 to 104 atoms): 432 to 779 s each on 16 vCPUs (AMD EPYC, Intel Xeon).", "HSE06 levels in VASP, 4 runs (102 to 104 atoms): 82 to 125 s each on 16 vCPUs (AMD EPYC, Intel Xeon).", "r²SCAN optical spectrum in VASP, 4 runs (102 to 104 atoms): 341 to 553 s each on 16 vCPUs (AMD EPYC, Intel Xeon)."]}